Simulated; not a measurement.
{"formula": "Ca3Co4Ga4", "space_group": "I-43m", "property": "altermagnetism and spin splitting", "method": {"name": "r²SCAN", "program": "The DFT code and BoltzTraP2 26.3.1", "known_error": "Its classing of a given order agreed with a second analysis for all 137 antiferromagnets in our tests, and r²SCAN overstated the largest splitting by 40% in the one metal that we set against photoemission (Yang et al., arXiv:2405.12575)."}, "notes": ["The remaining notes are on the crystal's structure and ground state.", "r²SCAN puts the magnetic metals Cr, Fe and Co too low in energy beside many of their compounds, so one that has been made can seem unstable, most of all where that element is among its competing phases.", "r²SCAN can give a metal moments that are too large, or that the real one lacks, and can choose the wrong order."], "caution": "The crystal's structure or ground state is in some doubt; see the notes after the results.", "structure": {"cell": {"a": 7.376}, "sites": [["Ca", "6b", 0, 0.5, 0.5], ["Co", "8c", 0.1168, 0.1168, 0.1168], ["Ga", "8c", 0.301, 0.301, 0.301]], "relaxed_in": "r²SCAN", "starting_structure": "a calculated one, made by putting other elements into a structure from the Materials Project or the Crystallography Open Database and relaxing it with the learned potential PET-OMat"}, "values": {"is_altermagnet": true, "largest_spin_moment_within_a_sphere_μB": 1.37, "wave_type": "d", "mean_splitting_in_the_top_1_eV_of_filled_states_eV": 0.077, "mean_splitting_in_the_bottom_1_eV_of_empty_states_eV": 0.095, "largest_splitting_in_those_filled_states_eV": 0.399, "largest_spin_polarisation_of_a_current_percent": null, "is_clearly_below_other_sorts_of_order": null, "best_other_order_less_best_altermagnet_meV_per_magnetic_atom": 4.9}, "ground_state": {"method": "r²SCAN", "program": "dft", "energy_above_hull_meV_per_atom": 72, "magnetic_order": "antiferromagnetic"}, "notes_on_the_results": {"notes": ["In the calculated order, spins are opposed in 2/3 of the Co–Co pairs at 2.44 Å. The real crystal's pattern can be another.", "It is an altermagnet, of d-wave type. No translation or inversion takes one spin's atoms to the other's, but a fourfold rotoinversion does. So the two spins' bands are split, with a sign that changes across two surfaces through Γ. Of the orders that were searched, the best that isn't an altermagnet lies 4.9 meV per Co higher. That compares the best order of each sort on the structure and k-points of the search's rougher runs, and so leaves out what each gains by relaxing. An order that alternates from cell to cell is no altermagnet. For each of the 3 distinct ways to double the cell, the one that is most like this order was also run, with no atom moved from this order's own relaxed structure. The lowest of those, which alternates across the (110) planes, lies 45 meV per Co higher. The energy that is given for the best other order counts the lowest of the doubled cells too.", "The splittings leave out spin–orbit coupling, and are between each band and the same band of the other spin at its k-point. A mean splitting is over a mesh of 1,009 k-points that is skewed to keep off the planes where symmetry allows no splitting. The largest splitting found in the top 1 eV of the filled states is 0.40 eV, between −0.33 and +0.07 eV from the Fermi level, at a point near k = (0.64, 0.36, 0.03). Bands are paired in order of energy, which understates a splitting where they cross. By BoltzTraP2, at 300 K and with one relaxation time for both spins, a current is polarised by 2% at most, which is less than the k-mesh resolves. Here k is in the reciprocal axes of the conventional cell.", "The remaining notes are on the crystal's structure and ground state.", "In its magnetic order, a distortion strains the crystal by up to 0.9% and shifts atoms by up to 0.07 Å, which is averaged out in the structure that is given."]}, "run_times": {"this_property": ["r²SCAN single point with band energies (11 atoms, 8×8×8 k-mesh, bands at 504 k-points, spin-polarised): 74 s on 16 vCPUs (AMD EPYC).", "BoltzTraP2, band interpolation and Boltzmann transport for one spin (11 atoms, 6 bands, 216 irreducible k-points): 2 s on 16 vCPUs (AMD EPYC).", "r²SCAN single point (11 atoms, 6×6×6 k-mesh, spin-polarised): 38 s on 4 vCPUs (AMD EPYC).", "r²SCAN single point, 3 runs (22 atoms, 108 k-points, spin-polarised): 20 to 38 s each on 16 vCPUs (AMD EPYC), summing to 83 s.", "Together these used 45 vCPU-minutes."]}}